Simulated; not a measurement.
{"formula": "ZrS3", "space_group": "Pmmn", "property": "relaxed structure and ground state", "method": {"name": "RPBE", "program": "dft", "in_general": "The crystal is relaxed with density functional theory in a plane-wave PAW code, using RPBE, a GGA functional, with spin. DFT starts from a learned potential's guess (PET-MAD or PET-OMat) where that lies near the starting structure, and from the starting structure too where the guess goes far. A few collinear magnetic orders are tried wherever a moment survives, and the relaxation keeps the starting symmetry unless such an order lowers it. All this is at 0 K, for perfectly ordered crystals, without zero-point energy, spin–orbit coupling, a Hubbard U or long-range dispersion forces."}, "caution": "Some of these results are doubtful; see the notes after them.", "structure": {"origin_choice": 2, "cell": {"a": 3.679, "b": 5.295, "c": 10.745}, "sites": [["Zr", "2a", 0.25, 0.25, 0.129], ["S", "2b", 0.25, 0.75, 0.0452], ["S", "4e", 0.25, 0.5533, 0.7234]], "relaxed_in": "RPBE", "starting_structure": "a calculated one from the Materials Project", "before_relaxation": {"space_group": "P2_1/m", "cell": {"a": 5.178, "b": 3.652, "c": 9.198, "beta": 97.42}, "sites": [["Zr", "2e", 0.2152, 0.25, 0.3482], ["S", "2e", 0.0234, 0.25, 0.8238], ["S", "2e", 0.6257, 0.25, 0.8241], ["S", "2e", 0.7379, 0.25, 0.4472]]}}, "values": {"volume_Å3_per_atom": 26.16, "density_g_per_cm3": 2.97, "formation_energy_eV_per_atom": -1.156, "band_gap_eV": 1.21, "least_direct_gap_eV": 1.23, "magnetic_order": "none"}, "notes_on_the_results": {"notes": ["Relaxed ZrS₃: space group Pmmn, 8 atoms in the primitive cell, 26.16 Å³ per atom, 2.97 g/cm³", "The crystal began in space group P2_1/m with 8 atoms in the primitive cell, and ended within 0.03 Å of this higher symmetry.", "Neighbours: Zr has 8 S (2 at 2.62, 4 at 2.64 and 2 at 2.80 Å). S1 has 4 Zr (2 at 2.62 and 2 at 2.80 Å). S2 has 1 S at 2.08 Å and 2 Zr at 2.64 Å. The shortest Zr–Zr distance is 3.68 Å.", "The strongest bonds, judged by their lengths, form layers, and the shortest contact between those is S–S at 5.17 Å.", "DFT ends in this structure from a learned potential's guess, which lay near the starting structure.", "Formation energy: −1.156 eV per atom, from hcp Zr (space group P6_3/mmc) and orthorhombic S₈ (space group Fddd).", "Magnetism: no moments survive from a start with parallel spins.", "Band gap (RPBE): 1.21 eV, indirect, from Γ to the zone-boundary point k = (0, 0, 0.5). At their nearest, the two edges' k-points lie 0.29 Å⁻¹ apart. The least direct gap is 1.23 eV, at the zone-boundary point k = (0, 0, 0.5). Here k is in the reciprocal axes of the conventional cell."], "on_the_method": {"caveats": ["Its layers, chains or molecules are all but unbound in this functional, so its volume probably depends on where the relaxation stopped."]}}, "run_times": {"this_calculation": ["RPBE single point (8 atoms, 60 k-points, spin-polarised): 5 s on 4 vCPUs (AMD EPYC).", "RPBE relaxation, 2 runs (8 atoms): 9 s (48 k-points, 6 steps) and 23 s (60 k-points, 12 steps) on 4 vCPUs (AMD EPYC).", "RPBE relaxation (8 atoms, 180 k-points, 9 steps): 7 s on 16 vCPUs (AMD EPYC).", "RPBE single point with band energies, 2 runs (8 atoms, 48 k-points): 4 s (bands at 21 k-points) and 9 s (bands at 113 k-points) on 4 vCPUs (AMD EPYC).", "Together these used 5.2 vCPU-minutes."]}}